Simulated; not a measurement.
{"formula": "C7H9CuIN", "space_group": "C2/c", "property": "refractive index and optical absorption", "method": {"name": "r²SCAN+rVV10 by independent particles, moved to HSE06's gap, without excitons, local fields, phonons or spin–orbit coupling", "program": "dft", "known_error": "In our tests on 54 crystals with direct gaps over 1.2 eV, it missed the refractive index measured below the gap by 3% on average, while Abbe numbers were about a quarter too high, and absorption near the edge was often only half the measured."}, "notes": ["Local fields would lower the index and the absorption most for light polarised perpendicular to its chains. If p, d or f levels of I form a band edge, spin–orbit coupling mixes them, which can brighten a weak or forbidden transition, though not one that parity forbids, and can shrink the spread between polarisations.", "The onsets share the error of HSE06's gap. In our tests on 80 compounds of Cu or Ag, HSE06 missed the measured gap by 0.35 eV on average, and was usually too narrow.", "The remaining notes are on the crystal's structure and ground state.", "r²SCAN binds monovalent Cu in halides too weakly against divalent Cu and the metal, by 0.3 to 0.5 eV for each Cu atom in our tests against measurement. So it makes the real CuCl, CuBr and CuI unstable, and halides with less Cu too stable.", "r²SCAN+rVV10 puts Cu's and Ag's filled d levels too high, so such a compound's gap is typically 0.6 to 1.1 eV too narrow, and can close."], "caution": "Some of these results are doubtful; see the notes after them.", "structure": {"cell": {"a": 13.51, "b": 15.188, "c": 8.094, "beta": 99.2}, "sites": [["N", "8f", 0.098, 0.1901, 0.0574], ["H", "8f", 0.1124, 0.4047, 0.3417], ["H", "8f", 0.0728, 0.3142, 0.5777], ["H", "8f", 0.0959, 0.2488, 0.2868], ["H", "8f", 0.1046, 0.1425, 0.8204], ["H", "8f", 0.0751, 0.4736, 0.1659], ["H", "8f", 0.1549, 0.4196, 0.8922], ["H", "8f", 0.2013, 0.3393, 0.6372], ["H", "8f", 0.2032, 0.4529, 0.2343], ["H", "8f", 0.1618, 0.2284, 0.6002], ["Cu", "8f", 0.0565, 0.0735, 0.1371], ["C", "8f", 0.1052, 0.2609, 0.1581], ["C", "8f", 0.1106, 0.2013, 0.8978], ["C", "8f", 0.1237, 0.3453, 0.1039], ["C", "8f", 0.1311, 0.2827, 0.8317], ["C", "8f", 0.1287, 0.423, 0.2184], ["C", "8f", 0.1377, 0.3551, 0.938], ["C", "8f", 0.1431, 0.2915, 0.652], ["I", "8f", 0.137, 0.0454, 0.4487]], "relaxed_in": "r²SCAN+rVV10", "starting_structure": "a measured one from the Crystallography Open Database"}, "values": {"refractive_index_at_long_wavelengths": 1.86, "electronic_permittivity": 3.46, "refractive_index_at_589_nm": 1.92, "refractive_index_at_589_nm_by_polarisation": {"nearly perpendicular to the bc plane": 1.77, "along b": 1.97, "at 5° from c": 2.01}, "birefringence_at_long_wavelengths": 0.213, "birefringence_at_589_nm": 0.241, "abbe_number": null, "onset_of_direct_absorption_at_1_per_μm_eV": 3.14, "onset_above_band_gap_eV": 0.53, "onset_of_direct_absorption_at_10_per_μm_eV": 4.06, "direct_absorption_at_589_nm_per_μm": 0, "efficiency_of_an_ideal_solar_cell_0.5_μm_thick_by_direct_absorption_percent": 5.1}, "ground_state": {"method": "r²SCAN+rVV10", "program": "dft", "energy_above_hull_meV_per_atom": 143, "magnetic_order": "none"}, "notes_on_the_results": {"notes": ["Every transition is moved up by 1.10 eV, which makes the least direct gap 2.64 eV, as in HSE06. The band gap in HSE06 is 2.62 eV, and without phonons nothing is absorbed between the two.", "The transition across r²SCAN+rVV10's least direct gap, at Γ, is weak: its Kane energy 2|p|²/m is 0.05 eV, as a mean over polarisations. The first transition at that point whose mean Kane energy is 1 eV or more lies 2.60 eV higher.", "Direct absorption that is under 1 per μm, but can still matter in a thick piece, begins at the least direct gap of 2.64 eV.", "Some polarisation reaches 1 per μm at 2.66 eV, and at 3.22 eV all of them do, a spread of 0.56 eV. The first polarisation lies at 16° from c and the last at 43° from a, 72° apart. In between, the strongest absorption falls back to 0.55 per μm, at 2.84 eV.", "Up to 10 eV, the mean ε₂, smoothed by 0.1 eV, has peaks of 0.94 at 4.1 eV, 5.4 at 6.4 eV, 3.4 at 7.2 eV and 3.7 at 8.7 eV.", "The mean index rises by 0.0589 from 656 to 486 nm, for an Abbe number of 15.7, which doesn't count, since the crystal absorbs at or near those wavelengths.", "Sunlight (AM1.5G) offers 4.9 mA/cm² above the band gap of 2.62 eV, of which a film 500 nm thick on a mirror, with no reflection at its front, absorbs 2.4. With only the radiative loss of a perfect absorber with that gap, a film's efficiency would be 5.1%.", "Spin–orbit coupling, which is left out, narrows the least direct gap by 0.08 eV, and may move the onsets by as much.", "The remaining notes are on the crystal's structure and ground state.", "Its volume ends 7% smaller than in the measured structure from which it began. The calculation leaves out thermal and zero-point expansion."]}, "run_times": {"this_property": ["HSE06 single point with band energies (76 atoms, 12 k-points, bands at 3 k-points): 41 s on 32 vCPUs (AMD EPYC).", "r²SCAN+rVV10 single point with independent-particle optics (76 atoms, 24 k-points, 12-point k-mesh for the optics, 348 bands, k·p interpolation between the k-points): 70 s on 16 vCPUs (AMD EPYC).", "r²SCAN+rVV10 single point with independent-particle optics (76 atoms, 24 k-points, 1 k-point for the optics, 100 empty bands): 56 s on 16 vCPUs (AMD EPYC).", "Together these used 55 vCPU-minutes."]}}